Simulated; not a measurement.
{"formula": "MnPSe3", "space_group": "R-3", "property": "band gap and magnetic moments under pressure", "method": {"name": "r²SCAN+rVV10, from cells of slightly less and more volume with the shape and atoms relaxed, at 0 K", "program": "dft", "known_error": "In our tests of r²SCAN on nine mostly stiff crystals without moments, the gap's dE/d ln V was on average 1.0 eV from the measured one and its dE/dP 7 meV per GPa, though a soft crystal's error per GPa can be many times that, and those tests say nothing of a magnet's slopes."}, "notes": ["Its molecules, chains or layers are only weakly bound to one another, so the modulus, and any slope per GPa, is rough.", "The remaining notes are on the crystal's structure and ground state.", "Without a U, the gap in r²SCAN+rVV10 of a compound with moments on an open d shell can be several times too narrow.", "r²SCAN+rVV10 can choose the wrong magnetic order, or give one to a crystal that really has none."], "structure": {"cell": {"a": 6.354, "c": 20.072}, "sites": [["Mn", "6c", 0, 0, 0.1675], ["P", "6c", 0, 0, 0.4446], ["Se", "18f", -0.0009, 0.3351, 0.2512]], "relaxed_in": "r²SCAN+rVV10", "starting_structure": "a calculated one from the Materials Project"}, "values": {"gap_slope_with_pressure_meV_per_GPa": -75.8, "gap_slope_with_log_volume_eV": 1.81, "least_direct_gap_slope_with_log_volume_eV": 1.37, "log_moment_slope_with_log_volume": 0.08, "hydrostatic_bulk_modulus_GPa": 23.9}, "measured": ["Measured: bulk modulus 35 GPa (powder, high-pressure XRD equation of state)."], "ground_state": {"method": "r²SCAN+rVV10", "program": "dft", "energy_above_hull_meV_per_atom": 0, "band_gap_eV": 1.58, "magnetic_order": "antiferromagnetic"}, "notes_on_the_results": {"notes": ["With 2% less and more volume (steps of 0.02 in ln V), and the shape and atoms relaxed, in the same magnetic order, the pressure changes by +0.52 and −0.43 GPa, which is a bulk modulus of 23.9 GPa. Each 1% of volume changes a by 0.14% and c by 0.72%.", "The r²SCAN+rVV10 gap changes by −38 meV when squeezed and by +34 meV when stretched, so dE/d ln V is 1.81 eV and dE/dP is −75.8 meV per GPa.", "The least direct gap changes by −29 meV when squeezed and by +26 meV when stretched, so its dE/d ln V is 1.37 eV and its dE/dP is −57.6 meV per GPa.", "The integral of the spin density's size, which is 0.95 μB per atom, changes by −0.17% when squeezed and by +0.15% when stretched, so d ln m/d ln V is 0.08."]}, "run_times": {"this_property": ["r²SCAN+rVV10 relaxation in a fixed cell, 5 runs (10 atoms, 196 k-points, spin-polarised): from 14 s (1 step) to 37 s (4 steps) on 16 vCPUs (AMD EPYC), summing to 1.8 min.", "r²SCAN+rVV10 single point with band energies, 3 runs (10 atoms, 196 k-points, bands at 43 k-points, spin-polarised): 15 to 19 s each on 16 vCPUs (AMD EPYC), summing to 50 s.", "Together these used 42 vCPU-minutes."]}}